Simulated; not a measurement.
{"fragment": "CH2NH", "formula": "CH3N", "face": "TiN(100)", "about": "Part of a network of reactions for the thermal atomic layer deposition of TiN on itself. The slab was cut from the crystal at rev-vdW-DF2's lattice (a = 4.230 Å), and is 6.4 Å thick, with its lowest 50% of atoms held and N and Ti outermost. In rev-vdW-DF2 it had the lowest surface energy of 6 endings with the film's own formula, of 6 low-index faces that aren't polar, each in its smallest cell. In rev-vdW-DF2's tests of this slab with Cl, CO and an adatom, a finer k-mesh than the energies' moved an energy of adsorption by up to 0.03 eV (1.4%), a wider cell (where the site was the same) by 0.010 eV (0.5%), and more held layers by 0.12 eV (6.2%), where the percentages are of those energies' mean size. Its low work function can bring the program's warning of density in the vacuum, but 7.5 Å more vacuum moved the energies of NH₃, NH₂ and Br by under 0.001 eV (0.1% of their binding). Vibrations are taken on a rigid slab, so by the reduced mass the stretch of a bond to one of its N, other than H's, can be a quarter or more too low.", "method": "Plane-wave PAW DFT. rev-vdW-DF2 made the structures and vibrations, from starts that learned potentials proposed, and r²SCAN+rVV10, optB88-vdW and RPBE are single points on those structures. optB88-vdW is close kin to rev-vdW-DF2, so their agreement shows little, and RPBE has no dispersion, so it binds large fragments too weakly. A star marks what is adsorbed. Each fragment is alone in its cell on a clean face, where a film that grows is crowded and rough. Energies are electronic, with no zero-point energy unless they say so. The slab is Ti48N48, with its lowest 48 atoms held, in a cell of 1.07 nm² by 22.5 Å, with a dipole correction. Its k-mesh is 2×2 shifted for structures and 3×3 for energies, which are extrapolated from a Gaussian smearing of 0.2 eV. Each energy had a search for lower electronic states. rev-vdW-DF2's also tested for a magnet, and the other methods have spin only where it found one. Free molecules and solids were relaxed in rev-vdW-DF2 too, in cells and meshes of their own, and each method has one cutoff for them and the slab. Atoms count as bonded within 1.22 times the sum of their covalent radii plus 0.1 Å, and hollows of different stacking aren't told apart. Wavenumbers are with the slab held still, so by the reduced mass the stretch of a bond to one of its atoms is too low, by up to about half where that atom is much the lighter.", "search": "The learned potential PET-MAD relaxed 40 starts, which were made by docking it at random sites. It then tried 16 changes to the lowest. Another learned potential relaxed 96 more starts. DFT relaxed 2 of the proposed structures.", "known_errors": ["Against 9 binding energies of H, O and small molecules on Ru, Rh and Ir, derived from measurements, the mean absolute error was 0.33 eV (29% of the mean size) in rev-vdW-DF2, 0.49 (43%) in r²SCAN+rVV10, 0.33 (29%) in optB88-vdW and 0.29 (25%) in RPBE. In rev-vdW-DF2, all of them were too strong. RPBE's error is mostly that of NH₃ and two alkanes, which it binds too weakly or not at all. In rev-vdW-DF2, 7 differences between them of over 0.2 eV (0.61 on average) were 25% off, and 100% had the right sign. So rev-vdW-DF2 missed our pass mark (0.2 eV and 25%, with differences under 50% off and 85% right in sign). Trends between faces are barely tested. No measured case had a halogen, a precursor or a large ligand, or was on Mo or a compound.", "A random 75 early fragments were searched again, about three times as hard and from another seed. In rev-vdW-DF2 that found a state over 0.1 eV lower (3% of a mean formation energy) in 6 of them, by at most 0.8 eV. The larger ones among them had had about 50 to 65 starts on PET-MAD, where later ones have 112."], "adsorption_energy_eV": {"reaction": "CH2NH(g) → CH2NH*", "rev-vdW-DF2": -1.04, "r²SCAN+rVV10": -1.14, "optB88-vdW": -1.09, "RPBE": -0.47, "range": "0.67 eV, 72% of their mean size (0.10 eV without RPBE)", "signs": "agree"}, "formation_energy_eV": {"reaction": "CH4(g) + NH3(g) → CH2NH* + 2 H2(g)", "rev-vdW-DF2": 1.37, "r²SCAN+rVV10": 1.55, "optB88-vdW": 1.25, "RPBE": 1.98, "range": "0.73 eV, 47% of their mean size (0.30 eV without RPBE)", "signs": "agree"}, "desorption": {"about": "Whole, by detailed balance with an ideal gas, assuming that every collision sticks with no barrier, on 15 sites a nm². It may react sooner. The adsorbate's atoms vibrate harmonically on a rigid slab, with imaginary modes and those under 50 cm⁻¹ raised to that, which understates the entropy of what is loosely bound.", "°C": [200, 300, 400], "rev-vdW-DF2_zero_point_change_on_adsorbing_eV": 0.06, "free_energy_of_adsorption_at_10_Pa_eV": {"rev-vdW-DF2": [0.17, 0.41, 0.65], "r²SCAN+rVV10": [0.08, 0.32, 0.55], "optB88-vdW": [0.12, 0.36, 0.59], "RPBE": [0.74, 0.98, 1.21]}, "log10_rate_constant_per_s": {"rev-vdW-DF2": [6.0, 7.8, 9.0], "r²SCAN+rVV10": [5.0, 6.9, 8.2], "optB88-vdW": [5.4, 7.3, 8.5], "RPBE": [12.1, 12.7, 13.2], "range": [7.1, 5.8, 5.0], "range_without_RPBE": [1.0, 0.9, 0.8]}}, "in_rev-vdW-DF2": {"bonded": "N to 1 Ti", "bonds_to_the_slab_Å": {"N4–Ti(s)": [2.16]}, "own_bonds_Å": {"C1–H2": 1.09, "C1–H3": 1.09, "C1–N4": 1.29, "N4–H5": 1.03}, "bader_charge_e": -0.16, "bader_charges_e": {"C1": 0.59, "H2": 0.04, "H3": 0.03, "N4": -1.17, "H5": 0.35}, "work_function_eV": {"clean": 3.17, "with_it": 2.78}, "d_band_centre_of_the_bonded_atoms_when_clean_eV": 0.79, "largest_move_of_a_slab_atom_Å": 0.12, "wavenumbers_cm-1": "60 83 149 220 323 377 914 987 1046 1327 1372 1533 2994 3093 3353", "structure_Å": "C1 0.00 0.00 3.03; H2 1.04 0.14 2.71; H3 -0.21 -0.08 4.11; N4 -0.93 -0.06 2.14; H5 -1.87 -0.18 2.52; Ti(s) -0.86 -0.02 -0.03"}, "run_times": ["a search for a fragment's poses with the learned potential PET-MAD (101 atoms): 174 s on 16 vCPUs (AMD EPYC).", "relaxations with a learned potential, and not DFT (101 atoms): 21 s on one shared H100.", "rev-vdW-DF2 relaxation of a slab, 3 runs (96 to 101 atoms): 72 to 129 s each on 16 vCPUs (AMD EPYC, Intel Xeon).", "rev-vdW-DF2 single point on a slab, with a search for lower electronic states, 3 runs (96 to 101 atoms): 50 to 317 s each on 16 vCPUs (AMD EPYC, Intel Xeon).", "r²SCAN+rVV10 single point on a slab, with a search for lower electronic states, 2 runs (96 to 101 atoms): 131 to 223 s each on 16 vCPUs (AMD EPYC).", "optB88-vdW single point on a slab, with a search for lower electronic states, 2 runs (96 to 101 atoms): 46 to 105 s each on 16 vCPUs (AMD EPYC, Intel Xeon).", "RPBE single point on a slab, with a search for lower electronic states, 2 runs (96 to 101 atoms): 45 to 47 s each on 16 vCPUs (AMD EPYC, Intel Xeon).", "rev-vdW-DF2 force constants of an adsorbate by finite differences in the DFT code (101 atoms): 488 s on 16 vCPUs (AMD EPYC)."]}